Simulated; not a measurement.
{"series": "Ions by the loss of Cl from HfH₄₋ₙClₙ, in the gas", "what_changes": "the number of H ligands that Cl replaces, n", "about": "These values are gathered from the members' own records, and the series may have further members that aren't given here. A pair of members is compared in the methods that have both. The methods disagree on it if two put it in opposite orders, each by more than any stated margin, and it's otherwise too close to tell if one is within that margin. Signs are counted likewise. A percentage is null where the mean size is within the margin. Agreement between methods doesn't show that they're right.", "quantities": [{"quantity": "the threshold at 0 K of dissociative attachment, with the electron on what is lost, in eV", "methods_and_checks": ["A threshold is the least energy that an electron has to bring for the parts at rest, with no barrier or resonance calculated, and a negative one means that the step gives out energy. Single points in PySCF, in a triple-zeta basis with diffuse functions (quadruple zeta for CCSD(T)), on ωB97X-D3(BJ) structures, with a shared spin–orbit shift and, unless the value is vertical, zero-point energy. A member may never have been made. Each ion has the lowest form that any start reached. Other isomers weren't searched for, and may lie lower. Thresholds of attachment aren't checked against measurements."], "members": [{"member": "e⁻ + HfH3Cl → HfH3 + Cl⁻", "ωB97M-V": 2.03, "PBE0-D3(BJ)": 2.02, "r²SCAN-D4": 2.04, "B2GP-PLYP-D3(BJ)": 2.13, "CCSD(T)": 2.08}, {"member": "e⁻ + HfH2Cl2 → HfH2Cl + Cl⁻", "ωB97M-V": 1.95, "PBE0-D3(BJ)": 1.95, "r²SCAN-D4": 1.97, "B2GP-PLYP-D3(BJ)": 2.04, "CCSD(T)": 1.99}, {"member": "e⁻ + HfHCl3 → HfHCl2 + Cl⁻", "ωB97M-V": 1.82, "PBE0-D3(BJ)": 1.83, "r²SCAN-D4": 1.85, "B2GP-PLYP-D3(BJ)": 1.92, "CCSD(T)": 1.86}, {"member": "e⁻ + HfCl4 → HfCl3 + Cl⁻", "ωB97M-V": 1.64, "PBE0-D3(BJ)": 1.66, "r²SCAN-D4": 1.67, "B2GP-PLYP-D3(BJ)": 1.74, "CCSD(T)": 1.67}], "agreement": {"margin": 0.05, "all methods": {"on_each_member's_sign": {"agree": 4, "disagree": 0}, "on_each_pair's_order": {"agree": 6, "disagree": 0}}, "PBE0-D3(BJ) against ωB97M-V": {"on_each_member's_sign": {"agree": 4, "disagree": 0}, "on_each_pair's_order": {"agree": 6, "disagree": 0}, "mean_difference": 0.005, "mean_absolute_difference_as_percent_of_the_mean_size": 0.5, "mean_absolute_difference_in_changes_between_members_as_percent_of_their_mean_size": 7.7}, "r²SCAN-D4 against ωB97M-V": {"on_each_member's_sign": {"agree": 4, "disagree": 0}, "on_each_pair's_order": {"agree": 6, "disagree": 0}, "mean_difference": 0.0225, "mean_absolute_difference_as_percent_of_the_mean_size": 1.2, "mean_absolute_difference_in_changes_between_members_as_percent_of_their_mean_size": 5.4}, "B2GP-PLYP-D3(BJ) against ωB97M-V": {"on_each_member's_sign": {"agree": 4, "disagree": 0}, "on_each_pair's_order": {"agree": 6, "disagree": 0}, "mean_difference": 0.0975, "mean_absolute_difference_as_percent_of_the_mean_size": 5.2, "mean_absolute_difference_in_changes_between_members_as_percent_of_their_mean_size": 2.3}, "CCSD(T) against ωB97M-V": {"on_each_member's_sign": {"agree": 4, "disagree": 0}, "on_each_pair's_order": {"agree": 6, "disagree": 0}, "mean_difference": 0.04, "mean_absolute_difference_as_percent_of_the_mean_size": 2.2, "mean_absolute_difference_in_changes_between_members_as_percent_of_their_mean_size": 4.6}}}, {"quantity": "the threshold at 0 K of dissociative ionisation, in eV", "methods_and_checks": ["A threshold is the least energy that an electron has to bring for the parts at rest, with no barrier or resonance calculated, and a negative one means that the step gives out energy. Single points in PySCF, in a triple-zeta basis with diffuse functions (quadruple zeta for CCSD(T)), on ωB97X-D3(BJ) structures, with a shared spin–orbit shift and, unless the value is vertical, zero-point energy. A member may never have been made. Each ion has the lowest form that any start reached. Other isomers weren't searched for, and may lie lower. The check that follows covers only the members that are marked as within it. On 16 measured thresholds of dissociative ionisation (of halomethanes, three hydrides and three carbonyls), ωB97M-V is off by a mean of 0.25 eV (2.1%), which passes the limit of 3% that was set beforehand, as do its trends."], "members": [{"member": "e⁻ + HfH3Cl → HfH3⁺ + Cl + 2 e⁻", "ωB97M-V": 12.92, "PBE0-D3(BJ)": 12.89, "r²SCAN-D4": 13.06, "B2GP-PLYP-D3(BJ)": 12.95, "CCSD(T)": 12.91}, {"member": "e⁻ + HfH2Cl2 → HfH2Cl⁺ + Cl + 2 e⁻", "ωB97M-V": 12.94, "PBE0-D3(BJ)": 12.87, "r²SCAN-D4": 13.0, "B2GP-PLYP-D3(BJ)": 12.95, "CCSD(T)": 12.93}, {"member": "e⁻ + HfHCl3 → HfHCl2⁺ + Cl + 2 e⁻", "ωB97M-V": 12.98, "PBE0-D3(BJ)": 12.9, "r²SCAN-D4": 13.01, "B2GP-PLYP-D3(BJ)": 12.98, "CCSD(T)": 12.97}, {"member": "e⁻ + HfCl4 → HfCl3⁺ + Cl + 2 e⁻", "ωB97M-V": 13.0, "PBE0-D3(BJ)": 12.93, "r²SCAN-D4": 13.02, "B2GP-PLYP-D3(BJ)": 13.01, "CCSD(T)": 13.0}], "agreement": {"margin": 0.05, "all methods": {"on_each_member's_sign": {"agree": 4, "disagree": 0}, "on_each_pair's_order": {"agree": 0, "disagree": 0, "too_close_to_tell": 6}}, "PBE0-D3(BJ) against ωB97M-V": {"on_each_member's_sign": {"agree": 4, "disagree": 0}, "on_each_pair's_order": {"agree": 1, "disagree": 0, "too_close_to_tell": 5}, "mean_difference": -0.0625, "mean_absolute_difference_as_percent_of_the_mean_size": 0.5, "mean_absolute_difference_in_changes_between_members_as_percent_of_their_mean_size": null}, "r²SCAN-D4 against ωB97M-V": {"on_each_member's_sign": {"agree": 4, "disagree": 0}, "on_each_pair's_order": {"agree": 0, "disagree": 0, "too_close_to_tell": 6}, "mean_difference": 0.0625, "mean_absolute_difference_as_percent_of_the_mean_size": 0.5, "mean_absolute_difference_in_changes_between_members_as_percent_of_their_mean_size": null}, "B2GP-PLYP-D3(BJ) against ωB97M-V": {"on_each_member's_sign": {"agree": 4, "disagree": 0}, "on_each_pair's_order": {"agree": 2, "disagree": 0, "too_close_to_tell": 4}, "mean_difference": 0.0125, "mean_absolute_difference_as_percent_of_the_mean_size": 0.1, "mean_absolute_difference_in_changes_between_members_as_percent_of_their_mean_size": null}, "CCSD(T) against ωB97M-V": {"on_each_member's_sign": {"agree": 4, "disagree": 0}, "on_each_pair's_order": {"agree": 3, "disagree": 0, "too_close_to_tell": 3}, "mean_difference": -0.0075, "mean_absolute_difference_as_percent_of_the_mean_size": 0.1, "mean_absolute_difference_in_changes_between_members_as_percent_of_their_mean_size": null}}}, {"quantity": "the threshold at 0 K of dissociative attachment, with the electron on what remains, in eV", "methods_and_checks": ["A threshold is the least energy that an electron has to bring for the parts at rest, with no barrier or resonance calculated, and a negative one means that the step gives out energy. Single points in PySCF, in a triple-zeta basis with diffuse functions (quadruple zeta for CCSD(T)), on ωB97X-D3(BJ) structures, with a shared spin–orbit shift and, unless the value is vertical, zero-point energy. A member may never have been made. Each ion has the lowest form that any start reached. Other isomers weren't searched for, and may lie lower. Thresholds of attachment aren't checked against measurements."], "members": [{"member": "e⁻ + HfH3Cl → HfH3⁻ + Cl", "note": "The triplet of HfH3⁻ lies too close to its singlet to be sure of its spin. In the reference determinant of CCSD(T), HfH3⁻ is a mixture of spins (⟨S²⟩ is 0.38, against 0.00 for a pure singlet), which makes CCSD(T) less sure.", "ωB97M-V": 5.18, "PBE0-D3(BJ)": 5.03, "r²SCAN-D4": 5.0, "B2GP-PLYP-D3(BJ)": 5.14, "CCSD(T)": 4.97}, {"member": "e⁻ + HfH2Cl2 → HfH2Cl⁻ + Cl", "note": "In ωB97M-V, HfH2Cl⁻ is a mixture of spins (⟨S²⟩ is 0.19, against 0.00 for a pure singlet), and no energy is corrected for that.", "ωB97M-V": 4.75, "PBE0-D3(BJ)": 4.72, "r²SCAN-D4": 4.75, "B2GP-PLYP-D3(BJ)": 4.85, "CCSD(T)": 4.62}, {"member": "e⁻ + HfHCl3 → HfHCl2⁻ + Cl", "ωB97M-V": 4.36, "PBE0-D3(BJ)": 4.34, "r²SCAN-D4": 4.38, "B2GP-PLYP-D3(BJ)": 4.37, "CCSD(T)": 4.19}, {"member": "e⁻ + HfCl4 → HfCl3⁻ + Cl", "ωB97M-V": 3.89, "PBE0-D3(BJ)": 3.98, "r²SCAN-D4": 4.14, "B2GP-PLYP-D3(BJ)": 3.92, "CCSD(T)": 3.75}], "agreement": {"margin": 0.05, "all methods": {"on_each_member's_sign": {"agree": 4, "disagree": 0}, "on_each_pair's_order": {"agree": 6, "disagree": 0}}, "PBE0-D3(BJ) against ωB97M-V": {"on_each_member's_sign": {"agree": 4, "disagree": 0}, "on_each_pair's_order": {"agree": 6, "disagree": 0}, "mean_difference": -0.0275, "mean_absolute_difference_as_percent_of_the_mean_size": 1.6, "mean_absolute_difference_in_changes_between_members_as_percent_of_their_mean_size": 17.1}, "r²SCAN-D4 against ωB97M-V": {"on_each_member's_sign": {"agree": 4, "disagree": 0}, "on_each_pair's_order": {"agree": 6, "disagree": 0}, "mean_difference": 0.0225, "mean_absolute_difference_as_percent_of_the_mean_size": 2.5, "mean_absolute_difference_in_changes_between_members_as_percent_of_their_mean_size": 30.8}, "B2GP-PLYP-D3(BJ) against ωB97M-V": {"on_each_member's_sign": {"agree": 4, "disagree": 0}, "on_each_pair's_order": {"agree": 6, "disagree": 0}, "mean_difference": 0.025, "mean_absolute_difference_as_percent_of_the_mean_size": 1.0, "mean_absolute_difference_in_changes_between_members_as_percent_of_their_mean_size": 10.3}, "CCSD(T) against ωB97M-V": {"on_each_member's_sign": {"agree": 4, "disagree": 0}, "on_each_pair's_order": {"agree": 6, "disagree": 0}, "mean_difference": -0.162, "mean_absolute_difference_as_percent_of_the_mean_size": 3.6, "mean_absolute_difference_in_changes_between_members_as_percent_of_their_mean_size": 6.3}}}]}